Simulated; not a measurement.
{"formula": "Ba3AuAl4", "space_group": "Pmmn", "property": "orbital make-up of the electronic states", "method": {"name": "r²SCAN, with Löwdin's projections of the states", "program": "our DFT code", "known_error": "In our tests on 61 crystals, our DFT code and VASP agreed within 0.05 eV on a centre and 1 point on a share nine times in ten, but another choice of orbitals often changes a share by 10 to 60% of itself, and typically moves a centre by 0.1 eV, or by 0.3 for an early metal's d and 0.7 for a metal's p."}, "notes": ["Our DFT code projects the states on free atoms' orbitals, made orthogonal by Löwdin's method, and our own script averages over energy, so counts and shares are approximate.", "A shell's centre is the mean energy of the middle 80% of its filled states, over all its element's atoms, and its marks are the means around their 10% and 90% points. Its count includes its share of the bonds, so a formally empty shell has one too.", "Energies are from the Fermi level, and states are counted down to −12 eV, or −17 for Ba 5p and Al 3p. A shell may have gaps between its marks, so its centre is a mean and needn't be a level. Weight in a distant band can pull a mark far out, and the centre too.", "Densities of states are of both spins, and are converged to about 5%, except beside narrow peaks and in dips. Those at the Fermi level are averaged over about 0.1 eV, so beside a steep edge they take in its tail.", "The rest of the states lies in shells that aren't named, such as most elements' outer s, or in no orbital, as between the atoms. Most metals' empty p shells aren't projected on, so their neighbours' counts and shares take in part of that weight.", "The empty d shell of Ba is projected on for the shares, and not for the counts.", "The d shell of Ba is wide enough to take in part of the neighbours' states, so its weight at the Fermi level can be too high.", "These states are calculated without spin–orbit coupling, which would split Au 5d and Ba 5p."], "structure": {"origin_choice": 2, "cell": {"a": 6.194, "b": 12.891, "c": 6.384}, "sites": [["Ba", "2a", 0.25, 0.25, 0.0195], ["Ba", "4e", 0.25, 0.5058, 0.6892], ["Au", "2b", 0.25, 0.75, 0.8233], ["Al", "4e", 0.25, 0.6433, 0.1879], ["Al", "4f", 0.5145, 0.25, 0.5254]], "relaxed_in": "r²SCAN", "starting_structure": "a calculated one from the Alexandria database"}, "values": {"filled_shells": {"Ba 5p": {"electrons_per_atom": 6.0, "centre_eV": -14.07, "lower_mark_eV": -14.4, "upper_mark_eV": -13.8}, "Au 5d": {"electrons_per_atom": 9.7, "centre_eV": -5.06, "lower_mark_eV": -5.6, "upper_mark_eV": -4.2}, "Al 3p": {"electrons_per_atom": 2.7, "centre_eV": -1.93, "lower_mark_eV": -6.4, "upper_mark_eV": -0.3}}, "states_at_the_fermi_level_per_eV_per_atom": 0.36, "mean_states_per_eV_per_atom_in_ranges_from_the_fermi_level": {"−1.5 to 0 eV": 0.7, "−0.3 to 0 eV": 0.6, "0 to 0.3 eV": 0.33, "0 to 1.5 eV": 0.54}, "shares_at_the_fermi_level_percent": {"Al 3p": 53, "Ba 5d": 31, "Au 5d": 3, "the rest": 13}, "states_at_the_fermi_level_per_eV_per_atom_of_its_element": {"Ba 5d": 0.3, "Au 5d": 0.089, "Al 3p": 0.38}}, "ground_state": {"method": "r²SCAN", "program": "our DFT code", "energy_above_hull_meV_per_atom": 65, "magnetic_order": "none"}, "notes_on_the_results": {"notes": ["Within 1.5 eV of the Fermi level the density of states, per eV and atom and averaged over about 0.1 eV, is highest (0.95) at −0.60 eV. It stays above half of that from −1.43 to −0.08 eV. Within 1.5 eV of the Fermi level it is lowest (0.32) at +0.10 eV."]}, "run_times": {"this_property": ["Our DFT code, r²SCAN single point with density of states, 2 runs (16 atoms, 108 k-points, 605-point k-mesh for the density of states): 38 to 42 s each on 16 vCPUs (AMD EPYC).", "Of these, the runs added for the analysis of the shells (methods run: r²SCAN) used 11 vCPU-minutes.", "Of these, the runs added for the analysis of the Fermi level (methods run: r²SCAN) used 10 vCPU-minutes.", "A calculation may also rest on runs that weren't added for it."]}}